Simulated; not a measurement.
{"formula": "Cs2TiNb6O18", "space_group": "P-3m1", "property": "spin–orbit splittings at the band edges", "method": {"name": "r²SCAN with spin–orbit coupling", "program": "dft", "known_error": "In our tests on 11 semiconductors with no atom heavier than tellurium, r²SCAN's split-off energies were typically 5% under the measured ones (in Carrier and Wei, arXiv:cond-mat/0403409), while its gaps are usually too narrow, and its spin splittings have had only one test against measurement (Sakano et al., arXiv:1205.3005)."}, "notes": ["The bands, and so the gap, were made self-consistent with spin–orbit coupling, with no atom moved.", "The crystal has an inversion, which with time reversal keeps every level twofold, so no band's spins are split.", "The remaining notes are on the crystal's structure and ground state.", "In a wide-gap oxide of Ti, V, Nb, Ta, Mo or W, the gap in r²SCAN is typically 0 to 15% below the measured edge of absorption, by our tests."], "structure": {"cell": {"a": 7.583, "c": 8.168}, "sites": [["Cs", "2d", "1/3", "2/3", 0.1358], ["Ti", "1a", 0, 0, 0], ["Nb", "6i", 0.1684, 0.8316, 0.6496], ["O", "6i", 0.1211, 0.8789, 0.8623], ["O", "6i", 0.1429, 0.8571, 0.3984], ["O", "6i", 0.4485, 0.5515, 0.6631]], "relaxed_in": "r²SCAN", "starting_structure": "a guess, made by putting other elements into another crystal's structure, and relaxing or resizing it with learned potentials"}, "values": {"r²SCAN_gap_without_the_coupling_eV": 3.03, "r²SCAN_gap_with_the_coupling_eV": 3.02, "valence_top_at": "K", "conduction_bottom_at": "M", "valence_spin_splitting_meV": 0, "valence_spin_splitting_coefficient_α_eV_Å": 0, "conduction_spin_splitting_meV": 0, "conduction_spin_splitting_coefficient_α_eV_Å": 0}, "ground_state": {"method": "r²SCAN", "program": "dft", "energy_above_hull_meV_per_atom": 0, "magnetic_order": "none"}, "notes_on_the_results": {"notes": ["Without the coupling, neither edge is a threefold level that lies clear of the other bands, so no split-off energy is given."]}, "run_times": {"this_property": ["r²SCAN+SOC single point with band energies (27 atoms, 3×3×3 k-mesh, with a search for the band edges over many further k-points): 17 s on 16 vCPUs (Intel Xeon)."]}}